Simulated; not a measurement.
{"formula": "Zr4CoBi", "space_group": "P2_1/m", "property": "plasma frequency and Fermi velocity", "method": {"name": "r²SCAN", "program": "The DFT code and BoltzTraP2 26.3.1", "known_error": "In our tests on 28 metals, its plasma frequencies missed the measured ones by 13% in the median and were mostly too high, most of all in the magnets Fe and FeSn, at 1.7 and 2.6 times the measured."}, "notes": ["BoltzTraP2 interpolated the bands from 1645 irreducible k-points. The sums over the Fermi surface are at 300 K, without spin–orbit coupling. The plasma frequency is Drude's, unscreened. All electrons are taken to have one mean free path λ, which isn't calculated. Correlations that make electrons heavier are left out.", "The remaining notes are on the crystal's structure and ground state.", "r²SCAN puts the magnetic metals Cr, Fe and Co too low in energy beside many of their compounds, so one that has been made can seem unstable, most of all where that element is among its competing phases."], "structure": {"cell": {"a": 5.665, "b": 6.173, "c": 7.667, "beta": 97.21}, "sites": [["Zr", "2e", 0.1031, 0.25, 0.0525], ["Zr", "2e", 0.8591, 0.25, 0.6616], ["Zr", "4f", 0.3797, 0.5041, 0.79], ["Co", "2e", 0.6749, 0.25, 0.9505], ["Bi", "2e", 0.2802, 0.25, 0.4395]], "relaxed_in": "r²SCAN", "starting_structure": "a calculated one from the Alexandria database"}, "values": {"plasma_frequency_eV": 1.78, "rms_fermi_velocity_1e5_m_per_s": 1.77, "resistivity_times_mean_free_path_1e-16_ohm_m2": 31.0, "lowest_plasma_frequency_eV": 1.41, "highest_plasma_frequency_eV": 2.17, "resistivity_times_mean_free_path_along_best_axis_1e-16_ohm_m2": 23.8, "resistivity_times_mean_free_path_along_worst_axis_1e-16_ohm_m2": 44.5}, "ground_state": {"method": "r²SCAN", "program": "dft", "energy_above_hull_meV_per_atom": 80, "magnetic_order": "none"}, "notes_on_the_results": {"notes": ["The plasma frequency is 2.17 eV along b, 1.67 at 11° from [101] and 1.41 at 6° from [10−1], with a root mean square of 1.78. On their own k-mesh, these sums have 0.85 states per eV and atom at the Fermi level.", "The resistivity times λ is 23.8 × 10⁻¹⁶ Ω m² along b, 31.0 at 15° from [101] and 44.5 at 2° from [10−1], with a harmonic mean of 31.0."]}, "run_times": {"this_property": ["r²SCAN single point with band energies, 8 runs (12 atoms, 168 k-points): from 20 s (bands at 320 k-points) to 56 s (bands at 822 k-points) on 16 vCPUs (Intel Xeon), summing to 5.3 min.", "BoltzTraP2, band interpolation and Boltzmann transport, 4 runs (12 atoms, 8 bands): from 4 s (87 irreducible k-points) to 14 s (1,645 irreducible k-points) on 4 vCPUs (AMD EPYC), summing to 26 s.", "Together these used 87 vCPU-minutes."]}}